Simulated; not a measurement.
{"formula": "Pb3Bi(PO4)3", "space_group": "Cc", "property": "the band gap as a Kohn–Sham gap plus an explicit derivative discontinuity", "method": {"name": "the GLLB-SC potential, starting from the crystal as relaxed in r²SCAN", "program": "GPAW 26.7.0", "run_in": "GLLB-SC", "in_general": "Kuisma and colleagues' potential (2010) models exact exchange, and jumps when an electron is added. It runs self-consistently on the ground state's structure, in any antiferromagnetic order, without spin–orbit coupling. Against measured gaps (Tran and Blaha's list, 2017), at measured cells, ours err by 0.35 eV without bias for 29 common s–p semiconductors. They average 0.8 eV too high for 19 wide-gap insulators, and 0.9 too low for four copper(I) compounds. GPAW gives the levels and the discontinuity, and our own scripts find the band edges. Any check in JDFTx uses pseudopotentials from an atomic solver of our own, since it can't read GPAW's files.", "caveats": ["The real crystal is cubic, with Pb and Bi mixed on one site. This is an ordered model of it."]}, "structure": {"cell": {"a": 10.427, "b": 14.722, "c": 9.016, "beta": 125.27}, "sites": [["Pb", "4a", 0, 0.0046, 0], ["Pb", "4a", 0.0809, 0.4289, 0.8598], ["Pb", "4a", 0.108, 0.2524, 0.2051], ["Bi", "4a", 0.3319, 0.168, 0.8545], ["P", "4a", 0.2502, 0.3702, 0.6072], ["P", "4a", 0.3135, 0.0618, 0.4823], ["P", "4a", 0.4455, 0.31, 0.2252], ["O", "4a", 0.0451, 0.1255, 0.6933], ["O", "4a", 0.079, 0.3448, 0.4468], ["O", "4a", 0.1569, 0.0768, 0.2985], ["O", "4a", 0.2546, 0.4041, 0.7708], ["O", "4a", 0.2697, 0.3339, 0.0995], ["O", "4a", 0.2885, 0.073, 0.6358], ["O", "4a", 0.305, 0.4453, 0.5376], ["O", "4a", 0.3518, 0.2837, 0.6595], ["O", "4a", 0.3727, 0.0374, -0.0003], ["O", "4a", 0.44, 0.127, 0.5103], ["O", "4a", 0.4686, 0.2116, 0.1837], ["O", "4a", 0.501, 0.3197, 0.4239]], "relaxed_in": "r²SCAN", "starting_structure": "a calculated one from the Materials Project"}, "values": {"band_gap_in_GLLB-SC_in_eV": 6.31, "excess_of_the_least_direct_gap_over_the_band_gap_in_GLLB-SC_in_eV": 0.09}, "notes_on_the_results": {"notes": ["Band gap in GLLB-SC, by GPAW, on the structure that r²SCAN gave: 6.31 eV, indirect, from the zone-boundary point k = (1, 0, −0.5) to a point near k = (0.09, 0.47, 0.19). The least direct gap is 6.40 eV, at a point near k = (0.92, 0, −0.53). Here k is in the reciprocal axes of the conventional cell.", "The Kohn–Sham levels lie 4.69 eV apart, and the derivative discontinuity raises the empty ones by 1.62 eV.", "Band gap in r²SCAN itself, by our DFT code in the ground state: 4.29 eV, indirect, from the zone-boundary point k = (1, 0, −0.5) to a point near k = (0.08, 0.5, 0.17)."]}, "run_times": {"this_calculation": ["GPAW, GLLB-SC ground state and band-edge search (38 atoms, 3×3×3 k-mesh): 1.8 h on 16 vCPUs (AMD EPYC)."]}}